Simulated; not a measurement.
{"formula": "Ba3CaTa2O9", "space_group": "P-3m1", "property": "infrared spectrum", "method": {"name": "r²SCAN, from the harmonic vibrations at Γ and the Born charges", "program": "dft", "known_error": "In our tests of r²SCAN on 200 measured infrared and Raman lines of 41 crystals, half of the frequencies were within 1.6% and nine in ten within 7%, soft ones worst, but no intensity was compared with a measurement."}, "notes": ["By symmetry, the optical modes are 4A1g + 5Eg, seen in Raman spectra alone; 7A2u + 9Eu, seen in infrared spectra alone; and 2A1u + A2g, seen in neither.", "Only a few kinds of bond are examined in naming a mode's motion, so it may also stretch others.", "The lines are at their harmonic, transverse frequencies. Stability away from Γ wasn't calculated. Intensities are areas, averaged over directions and for a mole of the formula as it's written. A relative one has the largest as 100, and is null where symmetry forbids the line. Brackets give the direction of the field that is absorbed. Only the main shares of the kinetic energy are given.", "The values leave out spin–orbit coupling.", "The remaining notes are on the crystal's structure and ground state.", "In a wide-gap oxide of Ti, V, Nb, Ta, Mo or W, the gap in r²SCAN is typically 0 to 15% below the measured edge of absorption, by our tests."], "structure": {"cell": {"a": 5.908, "c": 7.298}, "sites": [["Ba", "1a", 0, 0, 0], ["Ba", "2d", "1/3", "2/3", 0.3324], ["Ca", "1b", 0, 0, 0.5], ["Ta", "2d", "1/3", "2/3", 0.8316], ["O", "3e", 0.5, 0, 0], ["O", "6i", 0.1772, 0.8228, 0.687]], "relaxed_in": "r²SCAN", "starting_structure": "a calculated one from the Materials Project"}, "values": {"infrared_active_lines": 16, "strongest_line_cm-1": 175, "its_intensity_km_per_mol": 4013, "total_intensity_km_per_mol": 16547, "highest_polar_longitudinal_frequency_cm-1": 836, "lines": [{"frequency_cm-1": 71, "symmetry": "A1u", "relative_intensity": null, "raman_active": false, "kinetic_energy": "O 100%"}, {"frequency_cm-1": 82, "symmetry": "A1g", "relative_intensity": null, "raman_active": true, "kinetic_energy": "Ba 93%"}, {"frequency_cm-1": 84, "symmetry": "Eg", "relative_intensity": null, "raman_active": true, "kinetic_energy": "Ba 88%"}, {"frequency_cm-1": 84, "symmetry": "Eu (⊥ c)", "relative_intensity": 29, "raman_active": false, "kinetic_energy": "Ba 51%, O 43%"}, {"frequency_cm-1": 86, "symmetry": "A2u (∥ c)", "relative_intensity": 8, "raman_active": false, "kinetic_energy": "Ba 89%"}, {"frequency_cm-1": 101, "symmetry": "Eu (⊥ c)", "relative_intensity": 12, "raman_active": false, "kinetic_energy": "Ba 67%, O 32%"}, {"frequency_cm-1": 102, "symmetry": "A2u (∥ c)", "relative_intensity": 7, "raman_active": false, "kinetic_energy": "Ba 61%, Ta 26%"}, {"frequency_cm-1": 107, "symmetry": "A2g", "relative_intensity": null, "raman_active": false, "kinetic_energy": "O 100%"}, {"frequency_cm-1": 114, "symmetry": "Eu (⊥ c)", "relative_intensity": 13, "raman_active": false, "kinetic_energy": "O 53%, Ba 34%"}, {"frequency_cm-1": 117, "symmetry": "Eg", "relative_intensity": null, "raman_active": true, "kinetic_energy": "O 61%, Ta 29%"}, {"frequency_cm-1": 175, "symmetry": "Eu (⊥ c)", "relative_intensity": 100, "raman_active": false, "kinetic_energy": "O 70%, Ta 24%"}, {"frequency_cm-1": 196, "symmetry": "A1g", "relative_intensity": null, "raman_active": true, "kinetic_energy": "Ta 84%"}, {"frequency_cm-1": 221, "symmetry": "Eu (⊥ c)", "relative_intensity": 37, "raman_active": false, "kinetic_energy": "O 91%"}, {"frequency_cm-1": 235, "symmetry": "Eg", "relative_intensity": null, "raman_active": true, "kinetic_energy": "Ta 54%, O 45%"}, {"frequency_cm-1": 236, "symmetry": "A1u", "relative_intensity": null, "raman_active": false, "kinetic_energy": "O 100%"}, {"frequency_cm-1": 251, "symmetry": "A2u (∥ c)", "relative_intensity": 63, "raman_active": false, "kinetic_energy": "O 62%, Ta 18%, Ca 17%"}, {"frequency_cm-1": 286, "symmetry": "Eu (⊥ c)", "relative_intensity": 1, "raman_active": false, "kinetic_energy": "Ca 90%"}, {"frequency_cm-1": 300, "symmetry": "A2u (∥ c)", "relative_intensity": 0, "raman_active": false, "kinetic_energy": "Ca 72%"}, {"frequency_cm-1": 343, "symmetry": "Eg", "relative_intensity": null, "raman_active": true, "kinetic_energy": "O 94%"}, {"frequency_cm-1": 393, "symmetry": "Eu (⊥ c)", "relative_intensity": 0, "raman_active": false, "kinetic_energy": "O 99%"}, {"frequency_cm-1": 399, "symmetry": "A1g", "relative_intensity": null, "raman_active": true, "kinetic_energy": "O 92%"}, {"frequency_cm-1": 409, "symmetry": "A2u (∥ c)", "relative_intensity": 0, "raman_active": false, "kinetic_energy": "O 96%"}, {"frequency_cm-1": 505, "symmetry": "Eu (⊥ c)", "relative_intensity": 33, "raman_active": false, "kinetic_energy": "O 100%", "motion": "stretches Ta–O"}, {"frequency_cm-1": 554, "symmetry": "A2u (∥ c)", "relative_intensity": 45, "raman_active": false, "kinetic_energy": "O 98%", "motion": "stretches Ta–O"}, {"frequency_cm-1": 627, "symmetry": "Eg", "relative_intensity": null, "raman_active": true, "kinetic_energy": "O 97%", "motion": "stretches Ta–O"}, {"frequency_cm-1": 636, "symmetry": "Eu (⊥ c)", "relative_intensity": 60, "raman_active": false, "kinetic_energy": "O 97%", "motion": "stretches Ta–O"}, {"frequency_cm-1": 824, "symmetry": "A1g", "relative_intensity": null, "raman_active": true, "kinetic_energy": "O 97%", "motion": "stretches Ta–O"}, {"frequency_cm-1": 827, "symmetry": "A2u (∥ c)", "relative_intensity": 3, "raman_active": false, "kinetic_energy": "O 99%", "motion": "stretches Ta–O"}]}, "ground_state": {"method": "r²SCAN", "program": "dft", "energy_above_hull_meV_per_atom": 0, "magnetic_order": "none"}, "notes_on_the_results": {"notes": ["The Born charges, as means over directions and each element's atoms, are 2.74 for Ba, 3.01 for Ca, 6.46 for Ta and −2.69 for O. A line's dipole needn't follow from the mean Born charges, since their principal values run from −4.94 to −1.81 for O."]}, "run_times": {"this_property": ["r²SCAN DFPT Γ-point phonons, permittivity and Born charges with their ground state (15 atoms, 4×4×4 k-mesh, further k-points of its own for the field's response): 42 s on 16 vCPUs (Intel Xeon)."]}}